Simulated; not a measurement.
{"formula": "ScZr2Au3", "space_group": "Cmmm", "property": "Bader charges", "method": {"name": "r²SCAN, with Bader's analysis of the density", "program": "our DFT code", "known_error": "In our tests on over 100 crystals, our DFT code's and VASP's mean charges of an element differed by 0.01 e in the median, and by about 0.3 e at most, in perchlorates, where our DFT code's match a calculation with all the electrons."}, "notes": ["Sites are numbered by element in the order of the structure's list, and are given only where an element's atoms differ by 0.05 e or more.", "A Bader charge is not an oxidation state: in a salt it's usually smaller, and in an alloy it also counts how the atoms share the space.", "Our own script averages the atoms' charges, and gives any maximum of the density on a bond between two like atoms of a non-metal or metalloid to those atoms.", "Electrons between the atoms, as in an electride, count as an atom's unless the density has a maximum there.", "The values leave out spin–orbit coupling.", "The remaining notes are on the crystal's structure and ground state.", "r²SCAN can give a metal moments that are too large, or that the real one lacks, and can choose the wrong order."], "caution": "The crystal's structure or ground state is in some doubt; see the notes after the results.", "structure": {"cell": {"a": 4.815, "b": 14.383, "c": 6.88}, "sites": [["Sc", "4i", 0, 0.3299, 0], ["Zr", "2a", 0, 0, 0], ["Zr", "2d", 0, 0, 0.5], ["Zr", "4j", 0, 0.3515, 0.5], ["Au", "4l", 0, 0.5, 0.2132], ["Au", "8n", 0, 0.1805, 0.2658]], "relaxed_in": "r²SCAN", "starting_structure": "a calculated one from the Alexandria database"}, "values": {"mean_charges_e": {"Sc": 1.66, "Zr": 1.55, "Au": -1.59}, "charges_of_unlike_sites_e": {"Zr1": 1.61, "Zr2": 1.29, "Zr3": 1.65, "Au1": -1.7, "Au2": -1.53}, "mean_basin_volumes_Å3": {"Sc": 10.9, "Zr": 15.1, "Au": 26.0}}, "ground_state": {"method": "r²SCAN", "program": "our DFT code", "energy_above_hull_meV_per_atom": 55, "magnetic_order": "ferromagnetic", "kind_of_order_is_decided_in_this_method": false}, "notes_on_the_results": {"notes": ["The remaining notes are on the crystal's structure and ground state.", "The magnetic order is undecided, since the lowest states are too close to rank with confidence."]}, "run_times": {"this_property": ["Our DFT code, r²SCAN single point with Bader charges (12 atoms, 384 k-points, spin-polarised): 84 s on 16 vCPUs (Intel Xeon)."]}}